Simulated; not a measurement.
{"film": "amorphous Ga–Zn oxide (Ga:Zn = 1:5)", "defect": "an oxygen vacancy", "method": "Plane-wave PAW DFT in VASP 6.6.1, with the potentials In_d, Ga_d_GW, Zn, O and H, at 450 eV, in a periodic amorphous cell of about 72 metal atoms, made self-consistent at the one k-point (¼, ¼, ¼). Each run begins with a rough one in PBEsol, which in a charged cell gives a BRMIX warning, as it starts from neutral atoms. Every run is a single point at a structure that r²SCAN relaxed in our DFT code, in a cell that a learned potential had quenched. A defect's structure is a minimum from a search about one site. It needn't be the lowest there, nor its charge the stable one. The cell has one defect for about 100 O, and a uniform background cancels any charge. Its O are matched to the perfect film's by the least movement, which also names any vacant site, and a distance from the defect is from the nearest of that site and its H. The O K edge is the absorption of X-rays by one O's 1s electron, in the dipole approximation, as the mean of three polarisations. The cell is made self-consistent, without spin, with a whole 1s electron or half of one taken from that O and from the cell, in the meta-GGA r²SCAN or LAK. With that density held, the empty levels are found at four special k-points. A line's energy is its level, plus the cost in total energy of the whole hole in the same functional, plus one constant for each method, which puts crystalline ZnO's highest peak at 537.6 eV, the median of seven published spectra, which span 1.1 eV. Lines are Gaussians, 1 eV wide at half height, and there are no vibrations or excitations of a second electron. Everything is for 528 to 548 eV. The edge is where the cross-section first reaches 0.25 Mb, the mean energy is weighted by it, and a peak is a maximum that stands out by 3% of the highest. An initial-state shift is the depth of r²SCAN's 1s level with no hole, less the mean in the perfect cell. For that, the levels of the half of the atoms that lie furthest from the defect are aligned with the perfect cell's. The O is the hydroxyl's, or at a vacancy the one within 4 Å whose level the vacancy changes most, up or down. It's compared with the O at the same site of the perfect film. A film's spectrum would be the mean over all its O. The initial-state shifts aren't corrected for the charged defect's periodic images or background. In, Ga and Zn count as bonded to O within 2.65, 2.35 and 2.5 Å, and to H within 2.45, 2.2 and 2.25, and H to O within 1.3.", "film's_making": "The film is modelled by 7 cubic, periodic and stoichiometric cells of 150 atoms, with no surface and no hydrogen of their own. A learned potential cooled each from a melt, at 30 K/ps from 1,900 to 700 K, at no pressure. Most compositions were cooled more slowly, but those like this one then tend to crystallise. 1 more of this film's cells was dropped for beginning to crystallise. r²SCAN relaxed the cells to zero pressure, though a cube keeps a shear stress of about 1 GPa, and aged them: it put a vacancy (neutral, and +2) or a proton at each O, or a hydride beside each metal atom, relaxed, undid that and relaxed again, and kept any form that was over 0.04 eV lower with no O–O or metal–metal bond. A wider search can still find lower ones. A sputtered or ALD film isn't made so, and its structure may differ.", "known_errors": "At three sites in r²SCAN with a whole hole, a 3×3×3 mesh in place of the four k-points changed the cross-section by 1% on average, and moved the edge and peaks by at most 0.1 eV, though a faint peak can come or go. No larger cell was tried, and no second code has repeated a spectrum.", "lab_check": "Six measured peaks of crystalline β-Ga₂O₃, In₂O₃ and Mg(OH)₂ were compared with our nearest ones. On the scale that we had fixed beforehand, from the highest peaks of ZnO and MgO, r²SCAN's with a whole hole were 1.0 eV off on average, or 30% of the peaks' spacing, which misses our bar of 15%. That matched different peaks of MgO, so after seeing the spectra we set the scale here on ZnO alone. On it the miss is 0.5 eV (15%) with a whole hole in either functional, which is no fresh test. Half a hole does as well on the oxides, but gives no separate first peak in the hydroxide. The heights weren't checked, and we found no measured spectrum of a film like these or of a defect.", "series": "O K edges: oxygen vacancies in amorphous Ga–Zn oxide (Ga:Zn = 1:5)", "cell": {"name": "cell 4, site 96", "atoms_with_no_defect": "Ga12 Zn60 O78", "side_Å": 12.46, "film's_density_g/cm³": 5.27}, "charge": "+2", "metals_about_the_vacant_site_in_the_perfect_film": "Ga2Zn", "atoms_within_4_Å_of_the_defect_or_described_below,_by_their_numbers_in_this_cell,_xyz_in_Å": "the vacant site: 0.00 0.00 0.00; Ga 9: -2.03 -0.09 -0.48; Zn 16: 0.17 -2.16 1.44; O 125: -1.67 -0.82 -2.04; O 78: -2.10 1.71 -0.54; O 73: -2.54 -0.73 1.10; O 96: 1.87 -1.27 1.80; O 143: 2.34 1.59 -0.64; Zn 20: 2.67 0.55 1.19; O 115: 1.62 -0.40 -2.72; Ga 5: 1.75 1.40 -2.46; Zn 14: -0.16 -1.22 -3.15; Zn 50: -1.80 -0.19 2.87; Zn 56: -0.84 3.03 -1.33; Zn 54: -0.64 2.83 1.93; O 117: 0.56 -2.78 -2.03; O 108: -0.92 -3.34 0.51; O 127: -0.37 -1.60 3.17; O 146: 0.15 2.22 -2.85; Ga 2: 2.22 -2.02 -2.04; O 87: 0.05 3.70 0.37; O 72: -1.18 1.56 3.17", "O": "atom 78", "is": "the most changed O within 4 Å", "neighbours_(and_how_many_O_each_metal_has)": "Ga at 1.80 Å (3 O), Ga at 1.86 Å (4 O), Zn at 1.99 Å (4 O)", "from_the_defect_Å": 2.76, "in_the_perfect_film": "Ga at 1.83 Å (4 O), Ga at 1.84 Å (4 O), Zn at 1.96 Å (4 O)", "moved_from_there_Å": 0.25, "initial-state_shift_in_r²SCAN_eV": 0.6, "of_which_the_change_from_the_perfect_film_eV": 0.78, "absorption_in_the_perfect_film": {"cross-section_in_Mb_at_every_0.5_eV_from_528_eV": {"r²SCAN, whole hole": "0.00 0.00 0.00 0.00 0.00 0.00 0.01 0.03 0.10 0.25 0.44 0.59 0.68 0.72 0.71 0.65 0.65 0.81 1.11 1.35 1.35 1.23 1.02 0.71 0.52 0.47 0.51 0.53 0.46 0.39 0.35 0.34 0.32 0.31 0.31 0.31 0.32 0.33 0.34 0.35 0.35", "r²SCAN, half a hole": "0.00 0.00 0.00 0.00 0.00 0.01 0.03 0.07 0.16 0.27 0.37 0.48 0.58 0.64 0.61 0.56 0.57 0.71 0.99 1.24 1.43 1.57 1.42 1.06 0.82 0.78 0.80 0.71 0.61 0.54 0.49 0.45 0.42 0.40 0.38 0.36 0.38 0.39 0.40 0.40 0.40", "LAK, whole hole": "0.00 0.00 0.00 0.00 0.00 0.00 0.01 0.04 0.12 0.27 0.45 0.58 0.67 0.71 0.69 0.62 0.65 0.81 1.12 1.33 1.29 1.16 0.95 0.68 0.51 0.45 0.49 0.51 0.44 0.38 0.34 0.33 0.32 0.31 0.31 0.31 0.31 0.32 0.33 0.34 0.33"}, "peaks_in_eV_(and_Mb)": {"r²SCAN, whole hole": "534.7 (0.72), 537.7 (1.37), 541.3 (0.53)", "r²SCAN, half a hole": "534.5 (0.64), 538.5 (1.58)", "LAK, whole hole": "534.6 (0.72), 537.6 (1.34), 541.3 (0.51)"}, "edge_eV": {"r²SCAN, whole hole": 532.49, "r²SCAN, half a hole": 532.42, "LAK, whole hole": 532.44}, "mean_energy_eV": {"r²SCAN, whole hole": 538.92, "r²SCAN, half a hole": 539.39, "LAK, whole hole": 538.88}}, "absorption_with_the_defect": {"cross-section_in_Mb_at_every_0.5_eV_from_528_eV": {"r²SCAN, whole hole": "0.00 0.00 0.00 0.00 0.00 0.00 0.04 0.15 0.26 0.44 0.68 0.64 0.54 0.61 0.72 0.77 0.80 0.84 0.89 0.94 0.96 1.05 0.99 0.78 0.67 0.56 0.44 0.41 0.44 0.41 0.35 0.32 0.31 0.32 0.34 0.36 0.38 0.38 0.39 0.41 0.42", "r²SCAN, half a hole": "0.00 0.00 0.00 0.00 0.00 0.01 0.05 0.15 0.29 0.47 0.58 0.54 0.50 0.57 0.68 0.78 0.86 0.89 0.91 0.91 1.02 1.20 1.19 1.10 0.97 0.79 0.65 0.64 0.60 0.51 0.45 0.42 0.41 0.41 0.42 0.44 0.43 0.42 0.45 0.49 0.49", "LAK, whole hole": "0.00 0.00 0.00 0.00 0.00 0.01 0.08 0.19 0.28 0.50 0.65 0.54 0.51 0.64 0.75 0.80 0.81 0.82 0.86 0.90 0.92 0.99 0.89 0.72 0.63 0.52 0.42 0.40 0.43 0.40 0.35 0.32 0.31 0.32 0.35 0.36 0.38 0.38 0.38 0.41 0.41"}, "peaks_in_eV_(and_Mb)": {"r²SCAN, whole hole": "533.2 (0.70), 538.6 (1.06)", "r²SCAN, half a hole": "533.0 (0.58), 538.7 (1.22)", "LAK, whole hole": "533.0 (0.65), 538.5 (0.99), 542.0 (0.43)"}, "edge_eV": {"r²SCAN, whole hole": 531.96, "r²SCAN, half a hole": 531.87, "LAK, whole hole": 531.87}, "mean_energy_eV": {"r²SCAN, whole hole": 538.86, "r²SCAN, half a hole": 539.26, "LAK, whole hole": 538.81}}, "change_from_the_perfect_film_eV": {"edge": {"r²SCAN, whole hole": -0.53, "r²SCAN, half a hole": -0.54, "LAK, whole hole": -0.56}, "mean energy": {"r²SCAN, whole hole": -0.06, "r²SCAN, half a hole": -0.14, "LAK, whole hole": -0.07}}, "run_times": ["r²SCAN ground state, with core levels and field gradients, in VASP, 2 runs (149 to 150 atoms): 409 to 489 s each on 16 vCPUs (AMD EPYC).", "r²SCAN single point with a core hole, and its absorption at that density, in VASP, 2 runs (149 to 150 atoms): 1,378 to 1,422 s each on 16 vCPUs (Intel Xeon).", "r²SCAN single point with half a core hole, and its absorption at that density, in VASP, 2 runs (149 to 150 atoms): 1,463 to 1,583 s each on 16 vCPUs (AMD EPYC, Intel Xeon).", "LAK single point with a core hole, and its absorption at that density, in VASP, 2 runs (149 to 150 atoms): 2,034 to 2,406 s each on 16 vCPUs (AMD EPYC).", "LAK ground state, with core levels and field gradients, in VASP, 2 runs (149 to 150 atoms): 568 to 1,594 s each on 16 vCPUs (Intel Xeon)."]}